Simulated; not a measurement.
{"formula": "TiNi6Ge", "space_group": "P4/mmm", "property": "band gap", "method": {"name": "HSE06, without phonons or spin–orbit coupling", "program": "dft", "known_error": "In our tests HSE06 closed several narrow gaps, of up to 0.3 eV, and an optical one of 0.75 eV. A zero can also be false where the real crystal has a lower symmetry."}, "values": {"band_gap_eV": 0.0}, "structure": {"cell": {"a": 3.559, "c": 7.073}, "sites": [["Ti", "1a", 0, 0, 0], ["Ni", "1c", 0.5, 0.5, 0], ["Ni", "1d", 0.5, 0.5, 0.5], ["Ni", "4i", 0, 0.5, 0.2524], ["Ge", "1b", 0, 0, 0.5]], "relaxed_in": "r²SCAN", "starting_structure": "a calculated one, made by putting other elements into a structure from the Materials Project or the Crystallography Open Database and relaxing it with the learned potential PET-OMat"}, "ground_state": {"method": "r²SCAN", "program": "dft", "energy_above_hull_meV_per_atom": 2, "band_gap_eV": 0.0, "magnetic_order": "none"}, "run_times": {"this_property": ["HSE06 single point with band energies (8 atoms, 216 k-points, bands at 5 k-points): 21 s on 16 vCPUs (AMD EPYC)."]}}